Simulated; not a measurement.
{"material": "amorphous La₄₈Ba₂₄Al₁₇Ti₁₁ oxide", "family": "optical oxide films and glasses", "design": {"base": "La", "second": "Ba", "second_percent": 24, "third": "Al", "third_percent": 17, "fourth": "Ti", "fourth_percent": 11}, "nominal_atomic_percent": {"Al": 6.98, "Ba": 9.86, "La": 19.71, "O": 58.93, "Ti": 4.52}, "method": "One cell of this glass, which learned potentials quenched from the melt and DFT then relaxed. One cell's values scatter about the glass's. Springs kept the hot anions from pairing. So fast a quench leaves more disorder than a real glass has, and the composition may really crystallise or unmix. VASP then calculated the cells in r²SCAN+rVV10 at one k-point, without spin. A cell counts as relaxed if no force is over 0.15 eV/Å. A learned potential proposes how the ions follow a strain or a field, and directions in which it slides are pinned. That can leave one cell's modulus a fifth too high. The moduli are Voigt's averages, an upper bound. Neighbours are counted within 1.32 times the cation's usual distance to its three nearest anions, and their means are over the cations. The mean bond length averages each kind of bond's median. The formation energy is from the elements' crystals and molecules, whose runs had their own cutoff and k-meshes, with no correction. The electrons' responses are plain r²SCAN's. The spectrum is of independent electrons on a finer mesh, with the empty bands raised by HSE06's shift. Tauc's line is fitted where α is 30,000 to 200,000 per cm, and no gap is given where it ends well below the cells' lowest transitions. The index is at 633 nm, from ε∞ in a finite field, with that spectrum's dispersion.", "check_against_measurements": {"summary": "Against measurements on dense films and bulk glasses of oxides and oxynitrides, this method's mean error, and its root-mean-square error in a change, were: density 1% low and 5% (45 cases); Young's modulus 18% low and 21% (29 cases); index 1% high and 3% (34 cases); dielectric constant κ 3% low and 37% (76 cases); Tauc gap 13% low and 23% (31 cases, and 1 with no value). Over amorphous materials of all sorts, they were 1% high and 2% for 50 bond lengths, and 1% high and 13% for 53 coordination numbers. No formation energy or thermal conductivity was compared.", "properties": {"density": {"bar": "met", "least_change_taken_as_resolved": "12%"}, "Young's modulus": {"bar": "missed, with an error in a change of 21% (23% among films), against a bar of 11% and 64% for predicting no change", "least_change_taken_as_resolved": "26%"}, "refractive index": {"bar": "missed, with an error in a change of 4.1% among films, against a bar of 3.5% and 19% for predicting no change", "least_change_taken_as_resolved": "7%"}, "dielectric constant κ": {"bar": "missed, with an error in a change of 37% (45% among films), against a bar of 15% and 90% for predicting no change", "least_change_taken_as_resolved": "57%"}, "Tauc gap": {"bar": "missed, with an error in a change of 23%, against a bar of 9% and 39% for predicting no change", "least_change_taken_as_resolved": "26%"}, "mean bond length": {"bar": "missed, with an error in a change of 2.7% among films, against a bar of 2% and 22% for predicting no change", "least_change_taken_as_resolved": "4%"}, "mean coordination number": {"bar": "missed, with an error in a change of 13% (15% among films), against a bar of 10% and 69% for predicting no change", "least_change_taken_as_resolved": "17%"}}}, "known_limit": "In the comparison with measurements, five of nine films with much La or Zr had a calculated κ of 1.6 to 1.8 times the measured one, though two of LaLuO₃ had a third too little. So a rise in κ that comes from adding either may not be real.", "atoms_in_the_cell": {"Al": 7, "Ba": 10, "La": 21, "O": 60, "Ti": 4}, "density_g_per_cm3": 5.396, "youngs_modulus_gpa": 72.372, "mean_coordination": 5.905, "mean_bond_length_angstrom": 2.408, "formation_energy_ev_per_atom": -3.45, "static_dielectric_constant": 19.143, "refractive_index": 1.971, "tauc_gap_ev": 4.703, "bulk_modulus_gpa": 66.484, "shear_modulus_gpa": 27.443, "electronic_dielectric_constant": 3.766, "hse06_gap_between_levels_at_gamma_ev": 4.494, "failures": [], "structure_from_the_learned_potential": {"cubic_cell_side_angstrom": 12.048, "positions_angstrom": {"Al": [[9.129, 0.878, 10.671], [0.53, 11.792, 5.737], [1.501, 11.4, 1.014], [0.922, 1.624, 2.879], [1.828, 3.107, 9.079], [2.626, 6.563, 5.154], [10.066, 10.784, 4.541]], "Ba": [[6.535, 8.248, 6.047], [11.131, 9.402, 11.187], [4.236, 3.076, 3.554], [9.701, 5.216, 6.109], [10.844, 2.286, 8.057], [3.613, 9.258, 11.212], [6.871, 1.137, 1.173], [3.226, 1.867, 11.489], [8.622, 7.081, 8.905], [11.628, 2.596, 11.955]], "La": [[3.315, 11.538, 4.058], [4.643, 0.581, 7.432], [9.919, 2.024, 4.232], [6.968, 6.937, 0.07], [2.091, 5.811, 0.049], [0.872, 8.557, 2.619], [4.847, 4.443, 7.07], [3.312, 9.12, 6.927], [9.201, 8.031, 3.335], [4.771, 8.144, 2.546], [7.144, 3.616, 9.91], [0.998, 11.53, 9.055], [11.951, 4.932, 3.408], [10.315, 6.155, 0.175], [6.819, 11.375, 4.387], [9.247, 11.041, 7.706], [1.68, 2.818, 5.912], [0.965, 6.188, 8.752], [7.42, 9.984, 10.922], [11.716, 8.422, 6.187], [7.432, 4.904, 3.325]], "O": [[11.39, 9.973, 8.021], [6.347, 5.442, 8.623], [1.732, 7.301, 6.585], [9.589, 4.146, 3.441], [5.339, 5.459, 11.133], [5.166, 0.238, 2.969], [9.563, 1.063, 0.369], [9.273, 2.53, 10.091], [5.845, 9.067, 0.534], [10.836, 6.845, 4.546], [3.911, 7.771, 4.828], [1.8, 11.164, 11.355], [11.169, 9.582, 4.01], [11.82, 11.01, 1.194], [1.996, 4.179, 10.442], [6.151, 2.589, 7.752], [6.239, 3.429, 1.934], [2.399, 10.39, 2.144], [6.236, 3.805, 5.344], [6.585, 9.112, 3.625], [9.145, 10.538, 0.668], [1.559, 6.616, 3.755], [11.092, 7.872, 1.514], [0.865, 0.791, 7.106], [10.979, 6.771, 7.736], [2.729, 7.761, 1.112], [3.545, 3.964, 1.003], [8.816, 9.982, 5.477], [8.842, 2.698, 6.514], [10.291, 11.974, 9.742], [9.319, 11.689, 3.21], [4.564, 7.056, 7.633], [3.083, 4.887, 5.526], [5.893, 8.045, 9.991], [1.838, 1.03, 1.489], [10.795, 11.933, 5.643], [8.917, 8.157, 11.131], [3.727, 1.417, 5.541], [0.751, 3.948, 7.977], [0.112, 6.83, 10.79], [1.132, 0.615, 4.316], [1.056, 1.71, 9.839], [5.582, 5.991, 1.809], [7.5, 0.23, 10.662], [6.94, 0.378, 6.54], [3.239, 10.874, 8.547], [8.395, 5.348, 10.904], [8.516, 6.462, 1.796], [4.731, 10.667, 5.807], [11.524, 3.39, 5.382], [0.046, 4.843, 1.041], [7.937, 6.623, 4.846], [3.168, 6.946, 9.986], [3.286, 2.718, 8.178], [7.56, 1.686, 4.297], [7.971, 9.56, 8.613], [5.637, 2.797, 11.54], [1.569, 3.143, 3.439], [11.307, 1.583, 2.354], [1.482, 10.296, 5.776]], "Ti": [[4.951, 6.664, 9.412], [10.144, 11.738, 1.489], [7.173, 2.245, 6.09], [5.232, 4.315, 0.619]]}}, "structure_relaxed_by_dft": {"cubic_cell_side_angstrom": 12.011, "positions_angstrom": {"Al": [[9.114, 0.876, 10.649], [0.528, 11.753, 5.733], [1.516, 11.361, 1.031], [0.916, 1.622, 2.875], [1.82, 3.089, 9.053], [2.626, 6.549, 5.15], [10.038, 10.771, 4.541]], "Ba": [[6.499, 8.194, 6.038], [11.101, 9.357, 11.161], [4.202, 3.137, 3.53], [9.66, 5.206, 6.094], [10.816, 2.252, 8.005], [3.611, 9.25, 11.156], [6.883, 1.142, 1.221], [3.248, 1.78, 11.434], [8.59, 7.05, 8.895], [11.62, 2.592, 11.9]], "La": [[3.298, 11.526, 4.044], [4.605, 0.601, 7.408], [9.878, 2.025, 4.214], [6.912, 6.896, 0.064], [2.093, 5.793, 0.049], [0.854, 8.54, 2.617], [4.834, 4.424, 7.061], [3.308, 9.096, 6.909], [9.144, 8.052, 3.311], [4.722, 8.141, 2.536], [7.131, 3.561, 9.874], [0.988, 11.492, 9.042], [11.906, 4.934, 3.394], [10.269, 6.126, 0.181], [6.8, 11.321, 4.383], [9.212, 11.023, 7.695], [1.671, 2.817, 5.887], [0.968, 6.16, 8.722], [7.413, 9.959, 10.918], [11.675, 8.388, 6.161], [7.403, 4.899, 3.311]], "O": [[11.385, 9.964, 7.977], [6.343, 5.422, 8.609], [1.727, 7.28, 6.569], [9.561, 4.138, 3.399], [5.246, 5.449, 11.079], [5.167, 0.184, 2.944], [9.556, 1.068, 0.37], [9.271, 2.52, 10.043], [5.831, 9.04, 0.527], [10.791, 6.845, 4.53], [3.905, 7.758, 4.814], [1.836, 11.156, 11.337], [11.149, 9.587, 3.995], [11.809, 10.953, 1.2], [1.974, 4.181, 10.394], [6.143, 2.564, 7.738], [6.224, 3.43, 1.905], [2.41, 10.342, 2.157], [6.229, 3.816, 5.337], [6.601, 9.074, 3.601], [9.135, 10.521, 0.667], [1.562, 6.61, 3.754], [11.041, 7.85, 1.509], [0.894, 0.785, 7.095], [10.943, 6.751, 7.71], [2.715, 7.753, 1.085], [3.513, 3.898, 0.976], [8.814, 9.927, 5.475], [8.817, 2.681, 6.478], [10.267, 11.921, 9.726], [9.269, 11.647, 3.21], [4.537, 6.992, 7.589], [3.074, 4.871, 5.509], [5.877, 8.012, 9.946], [1.869, 1.014, 1.52], [10.757, 11.922, 5.646], [8.887, 8.118, 11.121], [3.736, 1.459, 5.496], [0.746, 3.922, 7.939], [0.097, 6.803, 10.752], [1.119, 0.631, 4.323], [1.041, 1.701, 9.82], [5.513, 5.967, 1.799], [7.476, 0.25, 10.635], [6.936, 0.364, 6.524], [3.249, 10.842, 8.548], [8.348, 5.31, 10.901], [8.455, 6.457, 1.791], [4.704, 10.64, 5.767], [11.472, 3.383, 5.356], [0.049, 4.834, 1.039], [7.915, 6.617, 4.831], [3.128, 6.972, 9.922], [3.277, 2.691, 8.157], [7.522, 1.692, 4.263], [7.971, 9.524, 8.612], [5.611, 2.769, 11.488], [1.551, 3.149, 3.424], [11.27, 1.536, 2.34], [1.493, 10.265, 5.753]], "Ti": [[4.924, 6.634, 9.38], [10.143, 11.713, 1.503], [7.147, 2.233, 6.063], [5.191, 4.283, 0.592]]}}, "run_times": ["melt and quench on the learned potential PET-MAD-S 1.6 (with VASP's single points, to correct its pressure), 6 runs (97 to 102 atoms): 4,691 to 7,178 s each on 4 vCPUs (AMD EPYC, Intel Xeon).", "r²SCAN+rVV10 relaxation in VASP, 6 runs (97 to 102 atoms): 691 to 4,965 s each on 16 vCPUs (AMD EPYC, Intel Xeon).", "r²SCAN response to a field in VASP, 4 runs (97 to 102 atoms): 3,032 to 5,124 s each on 16 vCPUs (AMD EPYC).", "r²SCAN+rVV10 force constants in VASP, 4 runs (97 to 102 atoms): 1,294 to 2,365 s each on 16 vCPUs (AMD EPYC, Intel Xeon).", "r²SCAN+rVV10 elastic constants in VASP, 6 runs (97 to 102 atoms): 1,716 to 3,848 s each on 16 vCPUs (AMD EPYC, Intel Xeon).", "HSE06 levels in VASP, 4 runs (97 to 102 atoms): 331 to 604 s each on 16 vCPUs (AMD EPYC, Intel Xeon).", "r²SCAN optical spectrum in VASP, 4 runs (97 to 102 atoms): 1,351 to 1,920 s each on 16 vCPUs (AMD EPYC, Intel Xeon)."]}